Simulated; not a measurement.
{"formula": "Sr2Ca6Mn8O21", "space_group": "P1", "property": "Bader charges", "method": {"name": "r²SCAN+U (U = 1.7 eV on Mn), with Bader's analysis of the density", "program": "our DFT code", "known_error": "In our tests on over 100 crystals, our DFT code's and VASP's mean charges of an element differed by 0.01 e in the median, and by about 0.3 e at most, in perchlorates, where our DFT code's match a calculation with all the electrons."}, "notes": ["Sites are numbered by element in the order of the structure's list, and are given only where an element's atoms differ by 0.05 e or more.", "A Bader charge is not an oxidation state: in a salt it's usually smaller, and in an alloy it also counts how the atoms share the space.", "Our own script averages the atoms' charges, and gives any maximum of the density on a bond between two like atoms of a non-metal or metalloid to those atoms.", "Electrons between the atoms, as in an electride, count as an atom's unless the density has a maximum there.", "The remaining notes are on the crystal's structure and ground state.", "r²SCAN+U can choose the wrong magnetic order, or give one to a crystal that really has none."], "caution": "The crystal's structure or ground state is in some doubt; see the notes after the results.", "values": {"mean_charges_e": {"Sr": 1.58, "Ca": 1.6, "Mn": 1.79, "O": -1.29}, "charges_of_unlike_sites_e": {"Mn1": 1.91, "Mn2": 1.93, "Mn3": 1.73, "Mn4": 1.71, "Mn5": 1.63, "Mn6": 1.75, "Mn7": 1.76, "Mn8": 1.9, "O1": -1.26, "O2": -1.29, "O3": -1.26, "O4": -1.29, "O5": -1.31, "O6": -1.29, "O7": -1.3, "O8": -1.3, "O9": -1.33, "O10": -1.28, "O11": -1.21, "O12": -1.28, "O13": -1.31, "O14": -1.32, "O15": -1.3, "O16": -1.3, "O17": -1.3, "O18": -1.29, "O19": -1.26, "O20": -1.35, "O21": -1.26}, "mean_basin_volumes_Å3": {"Sr": 15.7, "Ca": 11.8, "Mn": 8.7, "O": 12.9}}, "structure": {"cell": {"a": 7.535, "b": 7.548, "c": 7.789, "alpha": 90.16, "beta": 93.13, "gamma": 90.5}, "sites": [["Sr", "1a", 0.005, 0.0012, -0.0061], ["Sr", "1a", 0.0226, 0.0093, 0.4808], ["Ca", "1a", 0.007, 0.4881, 0.4895], ["Ca", "1a", 0.4912, 0.5066, 0.9717], ["Ca", "1a", 0.4939, 0.0352, 0.9736], ["Ca", "1a", 0.5035, 0.0454, 0.4962], ["Ca", "1a", 0.4978, 0.5113, 0.4833], ["Ca", "1a", 1.0102, 0.4954, 0.9899], ["Mn", "1a", 0.2517, 0.7549, 0.7318], ["Mn", "1a", 0.259, 0.262, 0.2335], ["Mn", "1a", 0.263, 0.264, 0.7332], ["Mn", "1a", 0.283, 0.7609, 0.2431], ["Mn", "1a", 0.7274, 0.7567, 0.2286], ["Mn", "1a", 0.7483, 0.2644, 0.7399], ["Mn", "1a", 0.7552, 0.7523, 0.7519], ["Mn", "1a", 0.7616, 0.2612, 0.2419], ["O", "1a", 0.0107, 0.3008, 0.2334], ["O", "1a", 0.2024, 0.7219, 0.4692], ["O", "1a", 0.1993, 0.5028, 0.7613], ["O", "1a", 0.2991, 0.5105, 0.2041], ["O", "1a", 0.2454, 0.2377, 0.9755], ["O", "1a", 0.2515, 0.2846, 0.4888], ["O", "1a", 0.23, 0.009, 0.2557], ["O", "1a", 0.2895, 0.012, 0.7097], ["O", "1a", 0.296, 0.785, -0.0041], ["O", "1a", 0.5037, 0.7019, 0.7293], ["O", "1a", 0.5061, 0.3063, 0.7347], ["O", "1a", 0.512, 0.2257, 0.2379], ["O", "1a", 0.5336, 0.7889, 0.3568], ["O", "1a", 0.7154, 0.0074, 0.7607], ["O", "1a", 0.7818, 0.2307, 0.5027], ["O", "1a", 0.7952, 0.9981, 0.226], ["O", "1a", 0.7622, 0.2856, 0.9842], ["O", "1a", 0.7446, 0.5186, 0.2967], ["O", "1a", 0.8088, 0.5057, 0.7106], ["O", "1a", 0.7993, 0.7151, 0.0097], ["O", "1a", 1.0015, 0.8049, 0.7307]], "relaxed_in": "r²SCAN+U (U = 1.7 eV on Mn)", "starting_structure": "a calculated one from the Materials Project"}, "ground_state": {"method": "r²SCAN+U", "program": "our DFT code", "energy_above_hull_meV_per_atom": 101, "magnetic_order": "ferromagnetic", "kind_of_order_is_decided_in_this_method": false}, "notes_on_the_results": {"notes": ["The remaining notes are on the crystal's structure and ground state.", "The crystal's relaxation moved far from the starting structure.", "The magnetic order is undecided, since the lowest states are too close to rank with confidence.", "The crystal comes out as a metal with its U, which suits insulators: a U favours moments, and an order of charges or orbitals that would open a gap can be missed."]}, "run_times": {"this_property": ["Our DFT code, r²SCAN+U single point with Bader charges (37 atoms, 200 k-points, spin-polarised): 7.7 min on 16 vCPUs (AMD EPYC)."]}}